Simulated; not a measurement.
{"title": "A matched pair for the selective deposition of Co: Co(iPr-amd)₂, with SiMe₃(NMe₂) as the inhibitor, on TiN(100) and on SiO₂", "precursor": "Co(iPr-amd)₂ [bis(N,N'-diisopropylacetamidinato)cobalt]", "inhibitor": "SiMe₃(NMe₂) [(dimethylamino)trimethylsilane]", "co-reactant": "H₂ [hydrogen]", "series": ["Selective deposition: Co(iPr-amd)₂ [bis(N,N'-diisopropylacetamidinato)cobalt], after SiMe₃(NMe₂) [(dimethylamino)trimethylsilane], on two surfaces. The first is each member in turn, and the second is amorphous SiO₂ with 4.1 OH per nm²", "Selective deposition: each precursor, after SiMe₃(NMe₂) [(dimethylamino)trimethylsilane], on two surfaces. The first is bare TiN(100), and the second is amorphous SiO₂ with 4.1 OH per nm²"], "method": "Plane-wave PAW DFT, on periodic slabs. Learned potentials quenched any glass and proposed the poses and paths, and r²SCAN+rVV10 refined the lowest, so it gives the structures, bond lengths and charges. The other functionals' energies are single points on those structures, with hybrids only where the slab has a gap. A lower pose or path may exist, and only a few sorts of first reaction were searched. On a layer those were up to three sorts at what is left of the surface, and one attack on the inhibitor.", "known_errors": "Such calculations failed our test of whether they predict a measured selectivity. A kinetic rule, which we fixed beforehand, turned their energies into a call of growth on one surface, on the other, or with no selectivity. It was right for 22 of 50 published cases (44%), where always saying “no selectivity” is right for 25. Of the 25 selective cases it got 6 and had 3 backwards, and it called 9 of the other 25 selective. Where all the functionals agreed it was right for 19 of 38. On 24 further cases it got 11, as does that same guess. This tests the slabs, the energies and that rule together, and says nothing of any one energy's accuracy. The simpler comparisons of rates that are given here weren't tested themselves, and neither they nor the methods' agreement should be read as a forecast of whether or where a film grows. Each surface is one small, ideal patch, which is taken to stay as it is. A rate is that of the most reactive site that was found, however scarce, so a face with few such sites can seem as reactive as one with many. Steps, grain boundaries, dirt, later reactions, the precursor's decomposition in the gas and the growth of nuclei are left out, so a ratio of first steps' rates isn't a film's selectivity. This method's transition states missed our check against measurements: r²SCAN+rVV10 put 18 of 19, mostly of small molecules on silicon and metals, lower against the gas than experiments do, and was off by 0.38 eV on average (76% of their mean size, or 3.7 decades in a rate at 250 °C), and rev-vdW-DF2 by 0.30 eV (59%). A second check judged r²SCAN+rVV10's mean errors by pass marks that we fixed beforehand. Its measurements are mostly of small molecules, and its desorptions mostly of weakly bound ones, near 200 K. The 55 free-energy barriers to desorption from metals were 22% off, mostly too high, which passes, but is no better than guessing one value for all (rev-vdW-DF2 was 30% off, mostly too low, and misses). Without Au and Ag r²SCAN+rVV10's error is 32%, which would miss. The 31 on bare oxides and graphite were 18% off, which passes (rev-vdW-DF2 was 29% off, and misses). The 20 prefactors of desorption were 1.5 decades off, mostly too high, which only just passes, but is no better than guessing one value for all. The 16 free-energy barriers to a first reaction on metals were 26% off, mostly too low, which misses (rev-vdW-DF2 was 26% off, mostly too low, and misses). The 14 free-energy barriers to a layer's decomposition on metals were 51% off, mostly too high, which misses, and is no better than guessing one value for all (rev-vdW-DF2 was 50% off, and misses). The worst was four times too high, in a perfect layer that left its fragments no free site, and 3 more layers gave no value. The 10 chances that a precursor reacts at a collision were 4.2 decades off, too high in 8, which misses, and is no better than guessing one value for all (rev-vdW-DF2 was 4.0 decades off, too high in 8, and misses). About half of those references are our estimates from the dose that saturates a face, whereas the calculation is for its best site. The 12 chances that H₂ or CH₄ reacts at a collision with a metal were 1.6 decades off, too high in 12, which passes (rev-vdW-DF2 was 1.0 decades off, too high in 10, and passes). The 43 full layers' densities were 27% off, which misses. On metals the outcome was right for 42 of 43 molecules that react on heating, and 18 of 27 that leave whole, which misses. Another 5 of its slowest cases hadn't ended. No rate was checked for a precursor of Mo, Ru or Hf, on a native oxide, or for any precursor on a layer. The SiO₂ slab isn't in its lowest form. The values here count from the slab as it was prepared, unless they say otherwise.", "definitions": "Energies are electronic ones, in eV, with no zero-point term. A binding energy, a top and a reaction energy count from the surface and the molecule apart, and are negative where they lie lower. A reaction's top is its highest saddle, or what stands in for one, and its products may lie higher still. Its barrier is that top above the whole molecule's bound state, as it's given. No barrier was searched between that state and the gas or a path's start, so the desorption barrier is taken as the binding's size. A reaction's values are those of the site where its path was followed, and its product may lie lower at another. A table of the fastest reaction's rates takes each method's own fastest at each temperature. But on a layer each reaction's way in from the gas was followed too, and gives the top where it's the harder step. A layer's loss counts from the intact layer, with any co-reactant apart. It's that of one of the better-held molecules, so a weaker one may go sooner, and the last ones later. A method that has no value for it is given r²SCAN+rVV10's in the fates. Those and the uptakes are a freshly dosed layer's, before any co-reactant. A star marks what is bound to the surface, and ·H a molecule or ligand that has taken up a hydrogen.", "rates": {"about": "Rates are by transition-state theory, from each named method's energies on r²SCAN+rVV10's structures, with a value for each temperature. The spread is the range of the methods' logarithms. rev-vdW-DF2 and optB88-vdW are close kin, so their agreement shows little. Gases are ideal, with their translation, rigid rotation, symmetry number and spin. Calculated vibrations are r²SCAN+rVV10's harmonic ones, of the whole molecule and of the surface's light atoms that it engages. A small imaginary one counts as real, and any under 50 cm⁻¹ is raised to that. Estimated vibrations come from a rule of ours, which turns a gas's rigid motions into soft vibrations and is fitted to calculated ones, so their prefactors are only typical ones. On 919 calculated states, most of them outside that fit, it misses the free energy's thermal part by 12% on average (about 13-fold in a rate at 280 °C), and by far more with bulky ligands, so it's shifted to match a like calculated state where there is one. For a bulky precursor that is bonded or reacting on an insulator's layer, that shift instead comes from fits of ours to how tightly its structure is held, made on about 4,000 calculated states. With each face left out in turn, they miss those states' thermal part by 5% on average (about threefold in a rate at 250 °C). They're less sure in the most crowded states, and at a top that is no saddle. Every site is taken to cover 0.2 nm², to match the calculated one, to ignore its neighbours and to trap each molecule that strikes it while it's empty. Desorption follows from that by detailed balance. “At once” marks a constant over kT/h, about 10¹³ s⁻¹, where this theory fails and no spread is given. A reaction's rate is how fast an unreacted site is converted for good, if that were its only reaction. A product can fall back until its by-product leaves, or until a further step uses it up, which is assumed to take a second. Only the time that a site spends unreacted is counted, so a rate can exceed that step's. A layer's group that leaves as a molecule counts as lost only once it's in the gas. An H atom that splits off an arriving molecule on a metal is assumed not to return. The rate includes the wait for a molecule, so it can't exceed the collisions, and methods that all reach that limit may still differ on the barrier. Tunnelling, other conformers and a weakly bound molecule's free gliding are left out, so the spread isn't the whole error. These are single steps on an ideal face, and not rates of growth.", "celsius": [150, 250, 350], "pressures_Pa": {"precursor": 10, "inhibitor": 100, "co-reactant": 100}}, "surfaces": {"TiN(100)": {"is": "bare TiN(100)", "work_function_eV": {"r²SCAN+rVV10": 2.78}}, "SiO₂": {"is": "amorphous SiO₂ with 4.1 OH per nm²", "note": "This is one patch of 1.5 nm² of one glass, whose sites differ from each other and from other patches'. It has strained small rings, and hollows about 5 Å deep.", "slab's_band_edges_from_the_vacuum_eV": {"r²SCAN+rVV10": {"highest_filled": -8.15, "lowest_empty": -1.93}, "HSE06-D3(BJ)": {"highest_filled": -9.09, "lowest_empty": -1.75}}}}, "precursor_on_the_clean_surfaces": {"TiN(100)": {"doubts": ["Some of these results are doubtful; see the notes after them."], "whole_molecule": {"held_by": "1 bond between its Co and the face's N and 2 bonds between its N and the face's Ti", "shortest_distances_Å": {"its Co to the face's N": 1.92, "its N to the face's Ti": 2.19}, "its_most_stretched_bond": "Co–N, by 33%", "bader_charge_of_the_bound_molecule_e": -0.57, "binding_energy_eV": {"r²SCAN+rVV10": -2.99, "rev-vdW-DF2": -2.87, "optB88-vdW": -3.27, "spread": "0.40 eV (13%)"}, "vibrations": "calculated", "desorption": {"log10_prefactor_per_second_at_250_C": 23.5, "log10_rate_constant_per_second": {"r²SCAN+rVV10": [-11.2, -4.5, 0.0], "rev-vdW-DF2": [-9.7, -3.3, 1.0], "optB88-vdW": [-14.5, -7.2, -2.3], "spread": [4.8, 3.9, 3.3]}}}, "fastest_reaction_by_r²SCAN+rVV10_at_250_C": {"equation": "Co(iPr-amd)₂ → C₁₆H₃₃CoN₄* + H*, by C–H scission, with the H going to the face's N", "doubts": ["Some of these results are doubtful; see the notes after them."], "sort": "scission of one of its C–H bonds at the face's N", "lengths_at_its_top_Å": {"C–H, parting": 1.53, "H–N, forming": 1.21}, "bader_charge_of_the_gas's_atoms_at_its_end_e": -0.88, "reaction_energy_eV": {"r²SCAN+rVV10": -1.68, "rev-vdW-DF2": -1.78, "optB88-vdW": -2.1, "spread": "0.42 eV (25%)"}, "vibrations": "calculated", "log10_prefactor_per_second_at_250_C": 11.4, "notes_on_the_results": {"doubts": ["By r²SCAN+rVV10 at 250 °C its product mostly falls back, so its rate rests on the assumed further step, and would be higher if that is quicker."]}}, "notes_on_the_results": {"doubts": ["The bound molecule has a bond far longer than in the gas (Co–N, by 33%), so it's only loosely called whole."]}}}, "inhibitor_on_the_clean_surfaces": {"TiN(100)": {"cell": "1.16 nm², 104 atoms before the gas, 3×3 k-points and 510 eV", "whole_molecule": {"held_by": "1 bond between its N and the face's Ti", "shortest_distances_Å": {"its N to the face's Ti": 2.53}, "its_most_stretched_bond": "Si–N, by 3%", "bader_charge_of_the_bound_molecule_e": -0.07, "binding_energy_eV": {"r²SCAN+rVV10": -1.21, "rev-vdW-DF2": -0.98, "optB88-vdW": -1.16, "spread": "0.23 eV (19%)"}, "vibrations": "calculated", "desorption": {"log10_prefactor_per_second_at_250_C": 19.3, "log10_rate_constant_per_second": {"r²SCAN+rVV10": [6.1, 8.7, 10.4], "rev-vdW-DF2": [8.9, 10.9, 12.2], "optB88-vdW": [6.8, 9.2, 10.8], "spread": [2.8, 2.2, 1.8]}}}, "fastest_reaction_by_r²SCAN+rVV10_at_250_C": {"equation": "SiMe₃(NMe₂) → C₅H₁₄NSi* + H*, by C–H scission, on the face's metal atoms", "doubts": ["Some of these results are doubtful; see the notes after them."], "sort": "scission of one of its C–H bonds on the face's metal atoms", "lengths_at_its_top_Å": {"C–H, parting": 1.67}, "bader_charge_of_the_gas's_atoms_at_its_end_e": -1.1, "vibrations": "calculated", "log10_prefactor_per_second_at_250_C": 12.3, "notes_on_the_results": {"doubts": ["By r²SCAN+rVV10 at 250 °C its H could return within a second, so its rate holds only if that H is carried off."]}}, "other_reactions": [{"equation": "SiMe₃(NMe₂) → C₅H₁₄NSi* + H*, by C–H scission, with the H going to the face's N", "notes_on_the_results": {"doubts": ["At 250 °C its product mostly falls back."]}}, {"equation": "SiMe₃(NMe₂) → SiMe₃* + NMe₂*", "notes_on_the_results": {"doubts": ["At 250 °C its product mostly falls back."]}}]}, "SiO₂": {"cell": "1.45 nm², 101 atoms before the gas, 1×1 k-points and 540 eV", "whole_molecule": {"held_by": "1 hydrogen bond between its N and the face's H", "shortest_distances_Å": {"its N to the face's H": 1.61}, "its_most_stretched_bond": "Si–N, by 3%", "bader_charge_of_the_bound_molecule_e": 0.12, "binding_energy_eV": {"r²SCAN+rVV10": -1.08, "rev-vdW-DF2": -1.06, "optB88-vdW": -1.3, "HSE06-D3(BJ)": -1.18, "ωB97M-V": -1.06, "spread": "0.24 eV (22%)"}, "vibrations": "calculated", "desorption": {"log10_prefactor_per_second_at_250_C": 18.4, "log10_rate_constant_per_second": {"r²SCAN+rVV10": [6.5, 8.8, 10.3], "rev-vdW-DF2": [6.8, 9.0, 10.5], "optB88-vdW": [4.0, 6.7, 8.6], "HSE06-D3(BJ)": [5.4, 7.9, 9.6], "ωB97M-V": [6.9, 9.1, 10.6], "spread": [2.9, 2.4, 2.0]}}}, "fastest_reaction_by_r²SCAN+rVV10_at_250_C": {"equation": "O–H* + SiMe₃(NMe₂) → O–SiMe₃* + HNMe₂", "doubts": ["Some of these results are doubtful; see the notes after them."], "sort": "exchange of its NMe₂ with the face's O–H", "lengths_at_its_top_Å": {"O–H, parting": 2.16, "H–N, forming": 1.02, "Si–O, forming": 1.93}, "desorption_barrier_of_the_by_product_eV": {"r²SCAN+rVV10": 0.51, "optB88-vdW": 0.66, "HSE06-D3(BJ)": 0.54, "ωB97M-V": 0.54}, "vibrations": "calculated", "log10_prefactor_per_second_at_250_C": 12.1, "notes_on_the_results": {"doubts": ["An approximate top stands in for its transition state, so its rate is rough.", "Its top is a saddle that a separate search of ours found, and wasn't converged again here."]}}}}, "inhibitor_layers": {"TiN(100)": {"form": "a layer of SiC₅H₁₄N from SiMe₃(NMe₂), held by C–Ti and N–Ti bonds (SiMe₃(NMe₂) → SiC₅H₁₄N* + ½ H₂)", "doubts": ["Some of these results are doubtful; see the notes after them."], "molecules_in_the_cell": 4, "molecules_per_nm2": 2.2, "height_Å": 5.5, "bonds_to_the_face": {"C–Ti": {"for_each_molecule": 1.0, "mean_Å": 2.22}, "N–Ti": {"for_each_molecule": 1.0, "mean_Å": 2.41}}, "share_of_the_face_hidden_from_above": 0.92, "widest_opening_from_above_Å": 1.5, "widest_opening_with_one_missing_Å": 5.3, "energy_of_adding_the_first_eV": {"r²SCAN+rVV10": -0.99, "rev-vdW-DF2": -0.67, "optB88-vdW": -0.88, "spread": "0.32 eV (32%)"}, "notes_on_the_results": {"doubts": ["By r²SCAN+rVV10 this form wouldn't be taken up in 100 s at 100 Pa and then stay for a second, between 100 and 300 °C, so the layer may not form.", "The program warned of the cell with 1 molecule (density in vacuum).", "The program warned of the cell with 2 molecules (density in vacuum).", "The program warned of the cell with 3 molecules (density in vacuum).", "The program warned of the cell with 4 molecules (density in vacuum).", "The program warned of the cell with 5 molecules (density in vacuum).", "The program warned of the layer with a hole (density in vacuum)."]}}, "SiO₂": {"form": "a layer of SiC₃H₉ from SiMe₃(NMe₂), held by Si–O bonds, in place of some of the face's H (SiMe₃(NMe₂) + H* → SiC₃H₉* + C₂H₇N)", "molecules_in_the_cell": 4, "molecules_per_nm2": 2.8, "height_Å": 3.1, "bonds_to_the_face": {"Si–O": {"for_each_molecule": 1.0, "mean_Å": 1.67}}, "share_of_the_face_hidden_from_above": 0.79, "widest_opening_from_above_Å": 3.2, "widest_opening_with_one_missing_Å": 5.1, "face's_protons_left_in_the_cell": {"O–H": 2}, "energy_of_adding_the_first_eV": {"r²SCAN+rVV10": -1.06, "rev-vdW-DF2": -0.97, "optB88-vdW": -1.11, "HSE06-D3(BJ)": -1.12, "ωB97M-V": -1.06, "spread": "0.15 eV (14%)"}, "loss_by_heat": {"equation": "C₃H₉OSi* + H* → C₃H₁₀OSi", "doubts": ["Some of these results are doubtful; see the notes after them."], "vibrations": "calculated and estimated", "log10_rate_per_molecule_per_second": {"r²SCAN+rVV10": [-5.6, -1.4, 1.1], "rev-vdW-DF2": [-3.7, -0.4, 1.9], "optB88-vdW": [-6.0, -1.5, 1.2], "HSE06-D3(BJ)": [-7.2, -2.5, 0.2], "ωB97M-V": [-5.7, -1.7, 0.8], "spread": [3.5, 2.1, 1.7]}, "notes_on_the_results": {"doubts": ["Its top has no imaginary vibration among the atoms that were moved, so it's very flat, or needs more of the face to move.", "A path with a saddle 0.28 eV lower was passed over, for its poorer product or its other stages.", "The step C₃H₉OSi* + H* → C₃H₁₀OSi uses up a cell's 2 remaining acidic H, so by itself it can take at most 2 of its 4 molecules, and only thins the layer.", "The layer is crowded, in that its weakest molecule gains 0.4 eV less than a lone one in r²SCAN+rVV10. Any one molecule's loss can relieve that, so a fast loss may only thin the layer."]}}, "loss_by_H₂": {"equation": "C₃H₉Si* + H₂ → C₃H₁₀Si + H*", "doubts": ["Some of these results are doubtful; see the notes after them."], "vibrations": "calculated", "log10_rate_per_molecule_per_second": {"rev-vdW-DF2": [-24.9, -19.4, -15.7], "optB88-vdW": [-25.6, -20.0, -16.1], "HSE06-D3(BJ)": [-25.7, -16.2], "ωB97M-V": [-27.4, -21.4, -17.4]}, "notes_on_the_results": {"doubts": ["The layer is crowded, in that its weakest molecule gains 0.4 eV less than a lone one in r²SCAN+rVV10. Any one molecule's loss can relieve that, so a fast loss may only thin the layer."]}}}}, "precursor_on_a_full_layer": {"TiN(100)": "It wasn't calculated, since this layer isn't shown to stay at any of these temperatures, by any of the methods.", "SiO₂": {"note": "These take the layer as given, though r²SCAN+rVV10 doesn't show it to stay at 350 °C.", "cell": "1.45 nm², with 149 atoms in the slab and its layer, 1×1 k-points and a cutoff of 540 eV", "whole_molecule": {"held_by": "no bond or hydrogen bond, going by distances", "shortest_distances_Å": {"its Co to an inhibitor's H": 2.91}, "height_of_its_Co_above_the_undisturbed_layer's_highest_heavy_atom_Å": 2.7, "bader_charge_of_the_bound_molecule_e": 0.01, "binding_energy_eV": {"r²SCAN+rVV10": -0.8, "rev-vdW-DF2": -0.72, "optB88-vdW": -1.17, "HSE06-D3(BJ)": -0.86, "ωB97M-V": -0.96, "spread": "0.45 eV (56%)"}, "vibrations": "estimated", "desorption": {"log10_rate_constant_per_second": {"r²SCAN+rVV10": [11.7, "at once", "at once"], "rev-vdW-DF2": [12.6, "at once", "at once"], "optB88-vdW": [7.3, 9.7, 11.4], "HSE06-D3(BJ)": [11.0, 12.7, "at once"], "ωB97M-V": [9.9, 11.8, 13.1], "spread": [5.3, null, null]}}}}}, "precursor_on_a_layer_with_one_molecule_missing": {"TiN(100)": "It wasn't calculated, since this layer isn't shown to stay at any of these temperatures, by any of the methods.", "SiO₂": {"note": "These take the layer as given, though r²SCAN+rVV10 doesn't show it to stay at 350 °C.", "cell": "1.45 nm², with 137 atoms in the slab and its layer, 1×1 k-points and a cutoff of 540 eV", "whole_molecule": {"held_by": "no bond or hydrogen bond, going by distances", "shortest_distances_Å": {"its H to an inhibitor's H": 2.2}, "height_of_its_Co_above_the_undisturbed_layer's_highest_heavy_atom_Å": 2.7, "bader_charge_of_the_bound_molecule_e": 0.0, "binding_energy_eV": {"r²SCAN+rVV10": -0.82, "rev-vdW-DF2": -0.75, "optB88-vdW": -1.21, "HSE06-D3(BJ)": -0.84, "ωB97M-V": -0.93, "spread": "0.46 eV (56%)"}, "vibrations": "estimated", "desorption": {"log10_rate_constant_per_second": {"r²SCAN+rVV10": [11.5, "at once", "at once"], "rev-vdW-DF2": [12.3, "at once", "at once"], "optB88-vdW": [6.8, 9.4, 11.0], "HSE06-D3(BJ)": [11.2, 12.9, "at once"], "ωB97M-V": [10.2, 12.1, "at once"], "spread": [5.5, null, null]}}}, "fastest_reaction_by_r²SCAN+rVV10_at_250_C": {"equation": "O–H* + Co(iPr-amd)₂ → O–Co(iPr-amd)* + HiPr-amd", "sort": "exchange of its iPr-amd with the face's O–H", "lengths_at_its_top_Å": {"O–H, parting": 1.24, "H–N, forming": 1.25, "Co–O, forming": 2.67}, "desorption_barrier_of_the_by_product_eV": {"r²SCAN+rVV10": 1.19, "rev-vdW-DF2": 0.89, "optB88-vdW": 1.3, "HSE06-D3(BJ)": 1.1, "ωB97M-V": 1.44, "spread": "0.55 eV (46%)"}, "vibrations": "calculated and estimated", "log10_prefactor_per_second_at_250_C": 11.0}, "other_reactions": [{"equation": "O–[C₃H₉Si]* + Co(iPr-amd)₂ → O–Co(iPr-amd)* + [C₃H₉Si]iPr-amd, where the inhibitor's group is in square brackets", "doubts": ["Its way in between the inhibitors wasn't followed all the way from the gas, and may have a higher point.", "Some of these results are doubtful; see the notes after them."], "notes_on_the_results": {"doubts": ["Its saddle wasn't followed down to the reactants and the products."]}}]}}}